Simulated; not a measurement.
{"formula": "Ba4Fe3MoO12", "space_group": "P4/mmm", "property": "band gap", "method": {"name": "HSE06, without phonons or spin–orbit coupling", "program": "dft", "known_error": "In our tests on 44 magnetic insulators of 3d metals, HSE06 missed the measured gap, mostly an edge of absorption, by 0.7 eV on average, and was usually too wide."}, "notes": ["Whether the gap is direct is left open, since the calculated cell is nearly 4 copies of a smaller one, whose bands it folds together.", "HSE06 can hold up moments and open a false gap in a compound that is really a metal, as many with one d electron or a mixed valence are.", "The remaining notes are on the crystal's structure and ground state.", "r²SCAN+U can choose the wrong magnetic order, or give one to a crystal that really has none."], "values": {"band_gap_eV": 1.04, "gap_type": null, "least_direct_gap_eV": null, "sizes_of_the_largest_moments_within_atomic_spheres_μB": {"Fe": 4.05, "O": 0.12}}, "structure": {"cell": {"a": 5.647, "c": 8.127}, "sites": [["Ba", "4i", 0, 0.5, 0.241], ["Fe", "1a", 0, 0, 0], ["Fe", "1b", 0, 0, 0.5], ["Fe", "1c", 0.5, 0.5, 0], ["Mo", "1d", 0.5, 0.5, 0.5], ["O", "2g", 0, 0, 0.2469], ["O", "2h", 0.5, 0.5, 0.266], ["O", "4j", 0.2603, 0.2603, 0], ["O", "4k", 0.2584, 0.2584, 0.5]], "relaxed_in": "r²SCAN+U (U = 2.5 eV on Fe and 2.7 eV on Mo)", "starting_structure": "a guess, made by putting other elements into another crystal's structure, and relaxing or resizing it with learned potentials"}, "ground_state": {"method": "r²SCAN+U", "program": "dft", "energy_above_hull_meV_per_atom": 19, "band_gap_eV": 0.38, "magnetic_order": "ferrimagnetic"}, "run_times": {"this_property": ["HSE06 single point with band energies (20 atoms, 32 k-points, bands at 2 k-points, spin-polarised): 61 s on 16 vCPUs (Intel Xeon)."]}}